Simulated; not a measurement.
{"formula": "Li3VO4·8H2O", "space_group": "P1", "property": "Pockels effect", "method": {"name": "r²SCAN perturbation theory for χ⁽²⁾, the Raman tensors and the Born charges, and r²SCAN+rVV10 finite displacements for the vibrations at Γ, in a clamped cell at 0 K and at low optical frequency", "program": "The DFT code, with our own scripts for combining those by Veithen, Gonze and Ghosez's formula", "known_error": "In our tests on ten bulk crystals with gaps over 1.5 eV in r²SCAN, a main entry was typically 16% from the measured one and 0.6 to 1.3 times it, but three or four times off against films of AlN and GaN, and other entries were rougher."}, "notes": ["r is in Voigt's notation, with x along a and y in the plane of a and b. Symmetry gives the entries that aren't listed, and all change sign in the inverted crystal.", "Each largest value is over all polarisations of the light and directions of the field. The field's sense, which isn't given, is the one that makes r positive, and its parts' signs follow that.", "A field E changes the refractive index n by −n³rE/2.", "The groups that contain hydrogen are held in one orientation here. In a real crystal such groups often turn or are disordered, which can average their share of the effect away.", "The electrons' and the ions' parts are given for the six largest entries only.", "The remaining notes are on the crystal's structure and ground state.", "In a chromate or an alkali metal's vanadate, the gap in r²SCAN+rVV10 can be too wide, as four were by 15 to 23% in our tests."], "structure": {"cell": {"a": 5.859, "b": 6.448, "c": 7.229, "alpha": 88.92, "beta": 89.54, "gamma": 88.95}, "sites": [["Li", "1a", 0, 0, 0], ["Li", "1a", 0.0929, 0.6165, 0.4833], ["Li", "1a", 0.5005, 0.1096, 0.7679], ["V", "1a", 0.5861, 0.4913, 0.2692], ["O", "1a", 0.0109, 0.4978, 0.7251], ["O", "1a", 0.0135, 0.911, 0.4967], ["O", "1a", 0.0862, 0.1641, 0.2063], ["O", "1a", 0.0871, 0.7135, 0.0332], ["O", "1a", 0.166, 0.1067, 0.7874], ["O", "1a", 0.4223, 0.5956, 0.4433], ["O", "1a", 0.523, 0.6169, 0.0643], ["O", "1a", 0.523, 0.2338, 0.25], ["O", "1a", 0.5633, 0.9733, 0.5354], ["O", "1a", 0.5668, 0.4042, 0.7547], ["O", "1a", 0.6655, -0.0041, 0.9816], ["O", "1a", 0.8719, 0.5117, 0.3106], ["H", "1a", 0.0373, 0.5794, 0.8374], ["H", "1a", 0.0469, 0.9996, 0.3866], ["H", "1a", 0.1147, 0.0334, 0.6757], ["H", "1a", 0.1188, 0.2533, 0.7661], ["H", "1a", 0.2513, 0.1968, 0.2172], ["H", "1a", 0.2521, 0.6789, 0.0523], ["H", "1a", 0.4992, 0.482, 0.6482], ["H", "1a", 0.4997, 0.8379, 0.5005], ["H", "1a", 0.538, 0.486, 0.8683], ["H", "1a", 0.541, 0.0693, 0.4269], ["H", "1a", 0.6115, 0.0846, 0.086], ["H", "1a", 0.6153, 0.8529, 0.0143], ["H", "1a", 0.8461, 0.9268, 0.5139], ["H", "1a", 0.8467, 0.4645, 0.73], ["H", "1a", 1.0018, 0.2916, 0.2442], ["H", "1a", 1.0032, 0.6399, 0.1337]], "relaxed_in": "r²SCAN+rVV10", "starting_structure": "a calculated one from the Materials Project"}, "values": {"largest_r_pm_per_V": 2.87, "largest_n3r_pm_per_V": 10.5, "largest_n3r_over_the_permittivity_along_the_field_pm_per_V": 2.02, "of_the_largest_r": {"light_polarised": "at θ = 44° from z and φ = 145° from x", "field": "at θ = 41° from z and φ = 129° from x", "electrons_part_pm_per_V": 0.95, "ions_part_pm_per_V": 1.92, "clamped_permittivity_along_the_field": 5.17}, "r_pm_per_V": {"r32": -1.98, "r43": -1.82, "r11": -1.78, "r22": 1.69, "r62": 1.58, "r21": 1.37, "r51": -1.16, "r53": 1.13, "r13": -1.12, "r31": 0.84, "r61": -0.5, "r42": 0.49, "r12": -0.48, "r23": 0.42, "r33": 0.29, "r52": 0.16, "r41": -0.11, "r63": 0.1}, "electrons_parts_pm_per_V": {"r32": -0.71, "r43": -0.69, "r11": -0.65, "r22": 0.67, "r62": 0.49, "r21": 0.49}, "ions_parts_pm_per_V": {"r32": -1.28, "r43": -1.12, "r11": -1.13, "r22": 1.02, "r62": 1.09, "r21": 0.88}, "refractive_indices_for_light_polarised": {"at θ = 5° from z and φ = −57° from x": 1.532, "at θ = 86° from z and φ = 164° from x": 1.541, "at θ = 87° from z and φ = 74° from x": 1.55}}, "ground_state": {"method": "r²SCAN+rVV10", "program": "dft", "energy_above_hull_meV_per_atom": 0, "magnetic_order": "none"}, "notes_on_the_results": {"notes": ["The electrons' response keeps r²SCAN's own gap, which is about 4.5 eV on its k-mesh, though a mesh can miss the band edges. The cell is clamped, as above its acoustic resonances, so the part that a piezoelectric strain adds is left out.", "The product n³r is largest for about the same light and field as r.", "The ratio of n³r to the clamped permittivity along the field is largest for about the same light and field as r."]}, "run_times": {"this_property": ["r²SCAN DFPT Raman tensors and χ⁽²⁾ with their ground state (32 atoms, 3×3×3 k-mesh, further k-points of its own for the field's response): 72 s on 16 vCPUs (AMD EPYC).", "r²SCAN+rVV10 finite-difference Γ-point phonons with their ground state (32 atoms, 36 k-points): 9.9 min on 16 vCPUs (AMD EPYC).", "r²SCAN DFPT permittivity and Born charges with their ground state (32 atoms, 36 k-points, further k-points of its own for the field's response): 15 s on 16 vCPUs (AMD EPYC).", "Together these used 3.0 vCPU-hours."]}}